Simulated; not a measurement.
{"material": "amorphous As₂₇Te₆₅S₈", "family": "selector and phase-change alloys", "design": {"base": "Te", "second": "As", "second_percent": 27, "third": "S", "third_percent": 8, "fourth": null, "fourth_percent": 0}, "nominal_atomic_percent": {"As": 27.0, "S": 8.0, "Te": 65.0}, "method": "One cell of this glass, which learned potentials quenched from the melt and DFT then relaxed. One cell's values scatter about the glass's. The melts were cooled under a load, which was chosen to bring six trial glasses near their measured densities. So fast a quench leaves more disorder than a real glass has, and the composition may really crystallise or unmix. VASP then calculated the cells in r²SCAN+rVV10 at one k-point, without spin. A cell counts as relaxed if no force is over 0.15 eV/Å. A learned potential proposes how the ions follow a strain or a field, and directions in which it slides are pinned. That can leave one cell's modulus a fifth too high. The moduli are Voigt's averages, an upper bound. Neighbours are counted within 0.4 Å of the sum of their covalent radii but not across four-membered rings, and their means are over the atoms. The mean bond length averages each kind of bond's median. The formation energy is from the elements' crystals and molecules, whose runs had their own cutoff and k-meshes, with no correction. The electrons' responses are plain r²SCAN's. The spectrum is of independent electrons on a finer mesh, with the empty bands raised by HSE06's shift. Tauc's line is fitted where α is 100,000 to 400,000 per cm. The index is at 1550 nm, from that spectrum alone. The index leaves out the defects' absorption, below the Tauc gap or under 0.25 eV in r²SCAN. A nearly gapless cell's index can be a fifth from the others'.", "check_against_measurements": {"summary": "Against measurements on chalcogenide films and glasses, this method's mean error, and its root-mean-square error in a change, were: density 3% low and 4% (32 cases, and 1 with no value); Young's modulus 14% low and 20% (32 cases); index 7% high and 11% (18 cases); dielectric constant κ 4% high and 24% (8 cases, and 2 with no value); Tauc gap 22% low and 29% (27 cases). Over amorphous materials of all sorts, they were 1% high and 2% for 50 bond lengths, and 1% high and 13% for 53 coordination numbers. Between like materials the Tauc gap did no better than predicting no change. There were too few cases to judge dielectric constant κ. No formation energy or thermal conductivity was compared.", "properties": {"density": {"bar": "met", "least_change_taken_as_resolved": "10%"}, "Young's modulus": {"bar": "missed, with an error in a change of 20%, against a bar of 13% and 44% for predicting no change", "least_change_taken_as_resolved": "22%"}, "refractive index": {"bar": "missed, with an error in a change of 11%, against a bar of 3.5% and 22% for predicting no change", "least_change_taken_as_resolved": "13%"}, "mean bond length": {"bar": "missed, with an error in a change of 2.7% among films, against a bar of 2% and 22% for predicting no change", "least_change_taken_as_resolved": "4%"}, "mean coordination number": {"bar": "missed, with an error in a change of 13% (15% among films), against a bar of 10% and 69% for predicting no change", "least_change_taken_as_resolved": "17%"}}, "failed": {"Tauc gap, between like materials": "an error in a change of 29%, against a bar of 9% and 24% for predicting no change"}}, "atoms_in_the_cell": {"As": 26, "S": 8, "Te": 63}, "density_g_per_cm3": 5.372, "youngs_modulus_gpa": 21.864, "mean_coordination": 2.392, "mean_bond_length_angstrom": 2.671, "formation_energy_ev_per_atom": 0.095, "refractive_index": 4.5, "tauc_gap_ev": 0.753, "bulk_modulus_gpa": 17.783, "shear_modulus_gpa": 8.441, "hse06_gap_between_levels_at_gamma_ev": 0.344, "failures": ["It gave no response to a field. Its gap in r²SCAN is under 0.25 eV, which is too narrow for a finite field."], "structure_from_the_learned_potential": {"cubic_cell_side_angstrom": 14.564, "positions_angstrom": {"As": [[10.309, 10.603, 0.05], [3.867, 12.508, 4.444], [9.511, 9.566, 6.996], [6.746, 4.668, 11.559], [12.838, 2.735, 14.028], [3.885, 4.083, 9.135], [3.29, 13.576, 6.615], [2.27, 7.122, 6.565], [6.464, 11.549, 5.958], [3.359, 13.511, 11.655], [9.536, 8.356, 4.837], [0.888, 11.111, 0.105], [1.361, 8.543, 12.063], [9.124, 3.685, 8.432], [0.949, 1.568, 10.087], [1.987, 9.685, 3.518], [10.428, 0.206, 0.264], [8.226, 3.889, 13.507], [0.405, 7.766, 3.638], [9.199, 1.168, 11.419], [8.96, 11.867, 6.16], [0.221, 5.056, 1.176], [10.097, 0.474, 7.799], [4.728, 7.509, 10.815], [9.114, 9.139, 12.954], [10.021, 1.511, 4.2]], "S": [[6.12, 13.043, 4.279], [11.903, 4.522, 0.285], [0.44, 3.067, 0.159], [12.268, 1.12, 1.114], [6.283, 6.814, 12.298], [0.142, 7.37, 5.848], [0.856, 8.838, 0.677], [9.955, 3.104, 12.271]], "Te": [[4.67, 3.319, 12.595], [4.281, 3.92, 1.18], [11.553, 11.63, 3.212], [3.529, 10.874, 9.32], [1.671, 4.071, 7.632], [3.011, 0.602, 13.691], [12.58, 11.476, 9.173], [11.537, 12.662, 13.499], [1.59, 8.81, 9.433], [1.311, 0.795, 4.624], [3.439, 0.788, 9.677], [7.027, 5.977, 1.511], [7.426, 2.077, 9.674], [12.774, 3.804, 9.992], [3.616, 1.554, 5.967], [3.721, 6.741, 4.353], [8.995, 3.282, 2.387], [11.411, 5.181, 3.173], [5.596, 8.257, 0.975], [7.017, 1.488, 13.921], [6.989, 7.682, 5.175], [0.155, 5.785, 9.295], [9.461, 7.348, 1.551], [5.595, 13.203, 7.87], [11.771, 14.121, 6.059], [12.145, 9.708, 7.071], [0.26, 13.782, 11.147], [7.963, 11.816, 0.423], [8.987, 12.758, 8.616], [6.646, 1.674, 2.1], [3.062, 9.625, 5.943], [12.715, 3.366, 7.147], [0.906, 4.332, 3.638], [3.36, 10.987, 13.712], [11.153, 6.798, 10.28], [14.404, 10.68, 12.291], [12.573, 8.91, 3.221], [14.061, 6.728, 12.397], [8.583, 6.169, 9.159], [13.098, 8.151, 0.244], [10.301, 6.812, 13.457], [6.05, 13.612, 11.554], [13.95, 13.009, 2.887], [0.66, 11.494, 4.871], [9.541, 13.921, 2.679], [0.441, 12.511, 8.259], [5.188, 6.33, 8.485], [4.532, 4.106, 4.098], [2.615, 6.046, 0.586], [14.088, 0.767, 7.815], [6.895, 11.102, 12.403], [6.054, 9.654, 9.664], [0.403, 14.3, 13.932], [2.703, 4.903, 11.342], [7.6, 3.89, 6.29], [10.79, 6.241, 5.79], [9.99, 9.4, 10.526], [2.936, 14.119, 2.572], [11.473, 0.733, 10.082], [7.68, 1.239, 5.504], [6.287, 9.616, 3.354], [13.085, 3.004, 4.036], [4.803, 12.026, 1.236]]}}, "structure_relaxed_by_dft": {"cubic_cell_side_angstrom": 14.684, "positions_angstrom": {"As": [[10.354, 10.539, 0.101], [3.934, 12.69, 4.358], [9.5, 9.755, 7.061], [6.875, 4.753, 11.658], [13.404, 2.199, 14.085], [3.977, 4.195, 9.196], [3.32, 13.759, 6.568], [2.22, 7.31, 6.49], [6.547, 11.783, 5.893], [3.453, 13.703, 11.721], [9.531, 8.523, 4.882], [0.857, 11.141, 0.162], [1.385, 8.761, 12.105], [9.434, 3.645, 8.601], [0.859, 1.521, 10.166], [1.893, 9.893, 3.522], [10.421, 0.076, 0.132], [8.34, 3.983, 13.653], [0.316, 7.928, 3.634], [9.384, 1.217, 11.707], [9.062, 12.093, 6.203], [14.548, 4.726, 1.178], [10.172, 0.478, 8.081], [4.726, 7.571, 10.985], [9.187, 9.084, 13.037], [10.127, 1.543, 4.088]], "S": [[6.157, 13.243, 4.201], [12.877, 4.464, 14.315], [0.403, 2.51, 0.884], [12.129, 1.199, 1.059], [6.317, 6.846, 12.438], [0.066, 7.48, 5.86], [0.933, 8.863, 0.668], [10.126, 3.21, 12.481]], "Te": [[4.812, 3.31, 12.649], [4.132, 3.993, 0.968], [11.513, 11.739, 3.22], [3.523, 10.975, 9.376], [1.769, 4.136, 7.759], [2.962, 0.723, 13.729], [12.841, 11.257, 9.334], [11.684, 12.585, 13.695], [1.687, 8.878, 9.498], [1.424, 1.362, 4.518], [3.385, 0.873, 9.77], [6.931, 6.066, 1.407], [7.675, 2.095, 9.898], [13.057, 3.842, 10.21], [3.759, 1.611, 6.028], [3.564, 7.005, 4.162], [8.965, 3.425, 2.614], [11.525, 5.268, 3.322], [5.479, 8.344, 1.044], [7.136, 1.578, 14.079], [7.049, 7.711, 5.172], [0.118, 5.889, 9.201], [9.406, 7.352, 1.598], [5.648, 13.408, 7.808], [11.854, 14.073, 6.376], [12.137, 9.642, 7.163], [0.288, 13.802, 11.264], [8.08, 11.807, 0.471], [8.927, 12.874, 8.701], [6.603, 1.89, 2.117], [2.935, 9.83, 5.962], [12.811, 3.44, 7.34], [1.048, 4.069, 4.077], [3.302, 11.141, 13.741], [11.44, 6.855, 10.518], [14.385, 10.768, 12.483], [12.648, 9.012, 3.074], [14.302, 6.833, 12.342], [8.889, 6.132, 9.308], [13.345, 8.034, 0.19], [10.439, 6.818, 13.679], [6.169, 13.775, 11.589], [13.805, 13.237, 2.903], [0.537, 11.781, 4.803], [9.508, 14.061, 2.574], [0.384, 12.581, 8.302], [5.193, 6.516, 8.632], [4.175, 4.325, 3.919], [2.188, 5.819, 0.231], [14.142, 0.716, 7.792], [6.94, 11.248, 12.481], [6.042, 9.764, 9.799], [0.452, 14.235, 14.078], [2.864, 4.981, 11.454], [7.845, 3.775, 6.491], [10.864, 6.434, 5.833], [10.338, 9.446, 10.724], [3.153, 14.233, 2.334], [11.625, 0.721, 10.347], [7.983, 1.162, 5.665], [6.286, 9.673, 3.445], [12.983, 3.047, 4.302], [4.766, 12.206, 1.132]]}}, "run_times": ["melt and quench on a learned NEP in LAMMPS, and an anneal on PET-MAD-S 1.6, 6 runs (97 to 103 atoms): 1,180 to 1,270 s each on 4 vCPUs (AMD EPYC).", "r²SCAN+rVV10 relaxation in VASP, 6 runs (97 to 103 atoms): 954 to 5,790 s each on 16 vCPUs (AMD EPYC, Intel Xeon).", "r²SCAN response to a field in VASP, with no result, 3 runs: 118 to 137 s each on 16 vCPUs (AMD EPYC).", "r²SCAN+rVV10 elastic constants in VASP, 6 runs (97 to 103 atoms): 1,083 to 2,524 s each on 16 vCPUs (AMD EPYC, Intel Xeon).", "HSE06 levels in VASP, 4 runs (97 to 103 atoms): 234 to 355 s each on 16 vCPUs (AMD EPYC, Intel Xeon).", "r²SCAN optical spectrum in VASP, 4 runs (97 to 103 atoms): 612 to 881 s each on 16 vCPUs (AMD EPYC, Intel Xeon).", "r²SCAN response to a field in VASP (103 atoms): 3,242 s on 16 vCPUs (AMD EPYC).", "r²SCAN+rVV10 force constants in VASP (103 atoms): 845 s on 16 vCPUs (AMD EPYC)."]}